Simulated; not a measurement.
{"formula": "Re2C", "space_group": "P6_3/mmc", "property": "a first look at the mean thermal expansion and, from orthorhombic up, each axis's", "method": {"name": "quasi-harmonic phonons in a learned potential, starting from the crystal as relaxed in r²SCAN", "program": "the learned potential PET-OMAD", "settings": {"potential": "PET-OMAD"}, "run_in": "PET-OMAD", "by_quantity": ["bulk modulus: PET-OMAD, Reuss's bound at 300 K, on a structure that the potential relaxed and DFT didn't", "Grüneisen parameter: PET-OMAD, quasi-harmonic to first order, on a structure that the potential relaxed and DFT didn't, at 300 K", "heat capacity: PET-OMAD, quasi-harmonic to first order, at constant pressure, on a structure that the potential relaxed and DFT didn't, at 300 K", "linear thermal expansion: PET-OMAD, quasi-harmonic to first order, on a structure that the potential relaxed and DFT didn't, at 300 K; a mean over directions", "mean linear thermal expansion: PET-OMAD, quasi-harmonic to first order, on a structure that the potential relaxed and DFT didn't; a mean over directions"], "in_general": "The potential, not DFT, relaxes the crystal, whose phonons are calculated with it pulled and pushed. Grüneisen's relation gives the expansion, at the volume of 0 K. A potential's phonons can change erratically with strain. Which axis expands most is often wrong. The potential gives the forces and stresses. Our own scripts relax the crystal and take its compliance and force constants by finite differences, phonopy interpolates those, and the scripts sum over the modes.", "caveats": ["The phonons are on a dense mesh, with the crystal pulled and pushed a little. The axes are those of its cell in P6_3/mmc, with a = 2.83 and c = 9.82 Å. The values along them are very unsure: the length of our pulls alone can part two equivalent directions by 10 × 10⁻⁶/K, as it did when hcp Zr was treated as orthorhombic.", "In our test PET-OMAD ranked the axes rightly for only 11 of 22 crystals. It leaves out electrons, spins, defects, melting and other changes of phase, and any anharmonicity beyond the modes' shift with strain.", "This first-order formula was chosen here over the full quasi-harmonic one because it matched measured expansions better, and this crystal may have been among those compared."]}, "notes": ["Thermal expansion, quasi-harmonic to first order, in the learned potential PET-OMAD, which learned PBEsol. The potential itself relaxed the crystal, to 11.40 Å³ per atom, and every value here is for that structure, which DFT didn't relax. The phonons are on a dense mesh, with the crystal pulled and pushed a little. The axes are those of its cell in P6_3/mmc, with a = 2.83 and c = 9.82 Å. The values along them are very unsure: the length of our pulls alone can part two equivalent directions by 10 × 10⁻⁶/K, as it did when hcp Zr was treated as orthorhombic. In our test PET-OMAD ranked the axes rightly for only 11 of 22 crystals. It leaves out electrons, spins, defects, melting and other changes of phase, and any anharmonicity beyond the modes' shift with strain."], "values": {"mean_linear_thermal_expansion_at_300_K_by_a_learned_potential_in_10⁻⁶/K": 3.9, "mean_linear_thermal_expansion_from_300_to_1000_K_by_a_learned_potential_in_10⁻⁶/K": 4.5, "mean_Grüneisen_parameter_at_300_K_by_a_learned_potential": 1.62, "thermal_pressure_coefficient_at_300_K_by_a_learned_potential_in_MPa/K": 4.61, "Reuss_bulk_modulus_at_300_K_by_a_learned_potential_in_GPa": "394.7 (and 401.7 at 0 K without vibrations)", "heat_capacity_at_constant_pressure_at_300_K_by_a_learned_potential_in_J/(K·mol_of_atoms)": 19.7, "thermal_expansion_along_a_at_300_K_by_a_learned_potential_in_10⁻⁶/K": 3.5, "thermal_expansion_along_b_at_300_K_by_a_learned_potential_in_10⁻⁶/K": 3.5, "thermal_expansion_along_c_at_300_K_by_a_learned_potential_in_10⁻⁶/K": 4.7}, "structure": {"cell": {"a": 2.846, "c": 9.848}, "sites": [["Re", "4f", "1/3", "2/3", 0.6083], ["C", "2c", "1/3", "2/3", 0.25]], "relaxed_in": "r²SCAN", "starting_structure": "a calculated one from the Materials Project"}, "notes_on_the_results": {"notes": ["At 300 K the mean linear coefficient is 3.9 × 10⁻⁶/K: 3.5 across c and 4.7 along c. The mean coefficient is 1.9 at 100 K, 3.2 at 200 K, 4.2 at 400 K, 4.5 at 500 K, 4.7 at 700 K, 4.8 at 1000 K and 4.9 at 1300 K, and averages 4.5 from 300 to 1000 K. The modes and the stiffness are kept as at 0 K, so a real crystal's coefficient usually rises further when hot.", "At 300 K the coefficient is the mean Grüneisen parameter, 1.62, times the heat capacity, 2.84 J/(K cm³), over three times the bulk modulus, 397.2 GPa by Reuss's bound, all at the volume that zero-point motion gives at 0 K. The first two multiply to the thermal pressure coefficient, by which the pressure rises at fixed volume: 4.61 MPa/K.", "The lowest third of the modes, at 153 cm⁻¹ on average and with 99% of their kinetic energy on Re, have a Grüneisen parameter of 1.47, and add 1.4 × 10⁻⁶/K to the mean coefficient. For the middle third (211 cm⁻¹, 100% on Re) those are 1.77 and 1.6, and for the highest (638 cm⁻¹, 98% on C) 1.63 and 0.8.", "If the cell were held, the thermal pressure would grow by 4.22 across c and 5.77 along c, in MPa/K. The compliances that turn that into strain, at the volume of 0 K, are S₁₁ + S₁₂ = 1.30, S₁₃ = −0.35 and S₃₃ = 1.33 per TPa.", "Zero-point motion changes the static crystal's volume by +0.36%, and warming to 300 K by a further +0.21%. That takes the bulk modulus from the static crystal's 401.7 GPa to 394.7. The heat capacity at 300 K is 19.6 J/(K·mol of atoms) at constant volume, and 19.7 at constant pressure."]}, "run_times": {"this_calculation": ["The learned potential PET-OMAD, relaxation (6 atoms): 11 s on 4 vCPUs (AMD EPYC).", "The learned potential PET-OMAD, relaxation, and quasi-harmonic phonons in supercells (6-atom unit cell): 1.7 min on 4 vCPUs (AMD EPYC).", "Together these used 7.5 vCPU-minutes."]}}